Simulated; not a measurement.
{"formula": "Ca2Co2Rh2IrB4", "space_group": "Fmmm", "property": "relaxed structure and formation energy", "method": {"name": "r²SCAN", "program": "dft", "known_error": "On alloys and other crystals with few anions or none in our tests, it missed measured formation enthalpies by 0.05 eV per atom and volumes by 1.5% on average. Its competing phases and elements may have used any of our builds. Put on one zero, their energies agreed within 0.13 meV per atom in nine of ten, but about one magnetic run in fifty ended in another state."}, "notes": ["A learned potential took the relaxation's first steps, and DFT finished it. No distortion of lower symmetry was looked for, except any that an order of spins or orbitals brings, so the crystal may be unstable against one.", "The values with spin–orbit coupling rest on a further run, with no atom moved. All the others leave it out.", "The hull is built from a list of measured and predicted phases of these elements, in the same method. Most of those were relaxed by a learned potential and then loosely by DFT, which in a few left the potential's cell as it was.", "In our tests the cohesive energies of 22 transition metals missed by 0.4 eV per atom on average, and a compound carries its elements' errors in proportion.", "The states at the Fermi level are averaged over about 0.1 eV.", "Our list of phases has no other structure of this formula, so none was compared.", "r²SCAN puts the magnetic metals Cr, Fe and Co too low in energy beside many of their compounds, so one that has been made can seem unstable, most of all where that element is among its competing phases. In our tests, the formation energies of CoSb, Co₂P, Zr₂Co, HfCo₂, FeGe, FeSi and Cr₃Si lay about 0.1 to 0.2 eV per atom above measured ones, but those of Pt's alloys with Cr or Fe (CrPt₃, FePt, FePt₃ and Fe₃Pt) lay about as far below."], "structure": {"cell": {"a": 5.343, "b": 9.719, "c": 10.931}, "sites": [["Ca", "8i", 0, 0, 0.3561], ["Co", "8e", 0.25, 0.25, 0], ["Rh", "8f", 0.25, 0.25, 0.25], ["Ir", "4a", 0, 0, 0], ["B", "16m", 0, 0.1685, 0.1227]], "relaxed_in": "r²SCAN", "before_relaxation": {"source": "a calculated one from the Open Quantum Materials Database", "space_group": "Fmmm", "cell": {"a": 5.384, "b": 9.781, "c": 10.997}, "sites": [["Ca", "8i", 0, 0, 0.3562], ["Co", "8e", 0.25, 0.25, 0], ["Rh", "8f", 0.25, 0.25, 0.25], ["Ir", "4a", 0, 0, 0], ["B", "16m", 0, 0.168, 0.1231]]}}, "values": {"formation_energy_eV_per_atom": -0.531, "energy_above_hull_meV_per_atom": 41, "cohesive_energy_eV_per_atom": 5.66, "band_gap_eV": 0.0, "states_at_fermi_level_per_eV_per_atom": 0.41, "unenhanced_sommerfeld_coefficient_mJ_per_K2_per_mol_of_atoms": 0.96, "density_g_per_cm3": 7.48, "volume_Å3_per_atom": 12.9, "magnetic_order": "none", "formation_energy_with_spin_orbit_eV_per_atom": -0.528, "band_gap_with_spin_orbit_eV": 0.0, "states_at_fermi_level_with_spin_orbit_per_eV_per_atom": 0.41, "dimensions_of_bonding": 3, "is_polar": false, "nearest_neighbours_Å": {"Co–B": 2.05, "Rh–B": 2.09, "Ir–B": 2.12, "Ca–Rh": 3.01}, "neighbours": {"Ca": "4 Rh at 3.01 Å, 8 B (2 at 3.03, 4 at 3.14 and 2 at 3.23 Å), 2 Ir at 3.10 Å, 3 Ca (1 at 3.15 and 2 at 3.54 Å) and 4 Co at 3.19 Å", "Co": "4 B at 2.05 Å, 2 Co at 2.67 Å, 2 Rh at 2.73 Å, 2 Ir at 2.77 Å and 4 Ca at 3.19 Å", "Rh": "4 B at 2.09 Å, 2 Rh at 2.67 Å, 2 Co at 2.73 Å and 4 Ca at 3.01 Å", "Ir": "4 B at 2.12 Å, 4 Co at 2.77 Å and 4 Ca at 3.10 Å", "B": "2 Co at 2.05 Å, 2 Rh at 2.09 Å, 1 Ir at 2.12 Å and 4 Ca (1 at 3.03, 2 at 3.14 and 1 at 3.23 Å)"}, "shortest_distances_of_other_pairs_Å": {"Rh–Ir": 3.89}, "lowest_mixture_of_other_formulas": [{"formula": "CaRh2B2", "space_group": "Fddd", "share_of_atoms": 0.455, "formation_energy_eV_per_atom": -0.696, "structure_is_from": "the Materials Project"}, {"formula": "CaCo2B2", "space_group": "I4/mmm", "share_of_atoms": 0.227, "formation_energy_eV_per_atom": -0.346, "structure_is_from": "OQMD"}, {"formula": "CaIr2B2", "space_group": "Fddd", "share_of_atoms": 0.227, "formation_energy_eV_per_atom": -0.779, "structure_is_from": "the Materials Project"}, {"formula": "Co", "share_of_atoms": 0.091}], "energy_above_that_mixture_meV_per_atom": 41}, "notes_on_the_results": {"notes": ["The formation energy is relative to fcc Ca, ferromagnetic fcc Co (lower in r²SCAN than its usual form), fcc Rh, fcc Ir and α-rhombohedral B.", "No lower state came from starting with parallel or opposed spins."]}, "run_times": {"relaxation_and_ground_state": ["The learned potential PET-OMat, first guess at the structure, which DFT may not use (11 atoms): 7 s on 4 vCPUs (AMD EPYC).", "r²SCAN single point, 6 runs (11 atoms): from 9 s (320 k-points, light settings) to 28 s (320 k-points, spin-polarised, light settings) on 4 vCPUs (AMD EPYC), summing to 1.9 min.", "r²SCAN single point, 6 runs: from 9 s (11 atoms, 9×9×9 k-mesh) to 73 s (22 atoms, 180 k-points, spin-polarised, light settings) on 16 vCPUs (AMD EPYC), summing to 2.8 min.", "r²SCAN relaxation (11 atoms, 256 k-points, 6 steps): 12 s on 16 vCPUs (AMD EPYC).", "r²SCAN single point with band energies (11 atoms, 320 k-points, bands at 264 k-points): 15 s on 16 vCPUs (AMD EPYC).", "r²SCAN single point with density of states (11 atoms, 162 k-points, 1,296-point k-mesh for the density of states): 14 s on 16 vCPUs (AMD EPYC).", "r²SCAN+SOC single point with density of states (11 atoms, 162 k-points, 1,296-point k-mesh for the density of states): 33 s on 16 vCPUs (AMD EPYC).", "Together these used 72 vCPU-minutes."]}}